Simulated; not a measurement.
{"formula": "ZnIn2Se4", "space_group": "R3m", "property": "relaxed structure and formation energy", "method": {"name": "r²SCAN+rVV10", "program": "dft", "known_error": "On layered crystals in our tests, it missed measured formation enthalpies by 0.08 eV per atom and volumes by 1.9% on average. Its competing phases and elements may have used any of our builds. Put on one zero, their energies agreed within 0.13 meV per atom in nine of ten, but about one magnetic run in fifty ended in another state."}, "notes": ["A learned potential took the relaxation's first steps, and DFT finished it. No distortion of lower symmetry was looked for, except any that an order of spins or orbitals brings, so the crystal may be unstable against one.", "The hull is built from a list of measured and predicted phases of these elements, in the same method. Most of those were relaxed by a learned potential and then loosely by DFT, which in a few left the potential's cell as it was.", "A label such as In1 counts that element's sites, in the structure's order.", "The formation energy is relative to hcp Zn, fcc In and trigonal Se."], "caution": "Some of these results are doubtful; see the notes after them.", "structure": {"cell": {"a": 4.037, "c": 38.808}, "sites": [["Zn", "3a", 0, 0, 0], ["In", "3a", 0, 0, 0.2303], ["In", "3a", 0, 0, 0.4565], ["Se", "3a", 0, 0, 0.0929], ["Se", "3a", 0, 0, 0.3496], ["Se", "3a", 0, 0, 0.5226], ["Se", "3a", 0, 0, 0.9318]], "relaxed_in": "r²SCAN+rVV10", "before_relaxation": {"source": "a calculated one from the Alexandria database", "space_group": "R3m", "cell": {"a": 4.104, "c": 39.804}, "sites": [["Zn", "3a", 0, 0, 0], ["In", "3a", 0, 0, 0.231], ["In", "3a", 0, 0, 0.4588], ["Se", "3a", 0, 0, 0.0955], ["Se", "3a", 0, 0, 0.3495], ["Se", "3a", 0, 0, 0.5241], ["Se", "3a", 0, 0, 0.9319]]}}, "values": {"formation_energy_eV_per_atom": -0.671, "energy_above_hull_meV_per_atom": 66, "cohesive_energy_eV_per_atom": 3.21, "band_gap_eV": 0.32, "gap_is_direct": true, "least_direct_gap_eV": 0.32, "density_g_per_cm3": 5.55, "volume_Å3_per_atom": 26.09, "magnetic_order": "none", "dimensions_of_bonding": 2, "is_polar": true, "nearest_neighbours_Å": {"Zn–Se": 2.41, "In–Se": 2.56}, "neighbours": {"Zn": "4 Se (3 at 2.41 and 1 at 2.65 Å) [ZnSe₄ tetrahedron, angles 105 to 113°]", "In1": "6 Se (3 at 2.69 and 3 at 2.82 Å) [InSe₆ octahedron, angles 86 to 97°]", "In2": "4 Se (1 at 2.56 and 3 at 2.61 Å) [InSe₄ tetrahedron, angles 101 to 117°]", "Se1": "3 In at 2.61 Å", "Se2": "3 Zn at 2.41 Å", "Se3": "4 In (1 at 2.56 and 3 at 2.82 Å)", "Se4": "1 Zn at 2.65 Å and 3 In at 2.69 Å"}, "lowest_mixture_of_other_formulas": [{"formula": "In2Se3", "space_group": "I4_1/amd", "share_of_atoms": 0.714, "formation_energy_eV_per_atom": -0.674, "structure_is_by_analogy": true}, {"formula": "ZnSe", "space_group": "F-43m", "share_of_atoms": 0.286, "formation_energy_eV_per_atom": -0.828, "structure_is_from": "the Materials Project"}], "energy_above_that_mixture_meV_per_atom": 47}, "measured": ["Measured on ZnIn2Se4 (defect chalcopyrite, I-4): band gap 1.82 eV (photoelectric).", "Measured on ZnIn2Se4 (I-4): band gap 1.82 eV.", "Measured on ZnIn2Se4 (phase not stated): band gap 1.82 eV (single crystal, photoelectric measurements).", "Measured on ZnIn2Se4 (defect chalcopyrite, I-4): density 5.44 g/cm³.", "Measured on ZnIn2Se4 (alloy, I-42m): smallest direct gap 1.82 eV.", "Measured on ZnIn2Se4 (I-4): volume 26.60 Å³/atom (diffraction)."], "notes_on_the_results": {"notes": ["With a gap as narrow as this crystal's, r²SCAN+rVV10 can put the wrong valley lowest, as it does in Ge.", "Through its 4 Se, Zn shares corners with 6 Zn (Zn–Se–Zn 113°) and 3 In. Through its 6 Se, In1 shares edges with 6 In, and corners with 3 Zn and 3 In (In–Se–In 124°). Through its 4 Se, In2 shares corners with 9 In (In–Se–In 101 to 124°).", "The strongest bonds, judged by their lengths, form layers, and the shortest contact between those is Zn–Se at 3.61 Å.", "The crystal lies 66 meV per atom above another structure of this formula, a measured one (COD 1537376) in space group I-4. That structure has a formation energy of −0.737 eV per atom and 26.8 Å³ per atom, and is listed with 7 atoms in its primitive cell. On its own mesh of k-points, that structure's gap is 1.5 eV in r²SCAN+rVV10.", "No moments survive from a start with parallel spins.", "The band gap is direct, at Γ. The valence bands are as high at the zone-boundary point k = (0, 0, 1.5), to within 0.01 eV. Here k is in the reciprocal axes of the conventional cell.", "In r²SCAN+rVV10, a gap as narrow as this crystal's is often half the real one, or less."]}, "run_times": {"relaxation_and_ground_state": ["The learned potential PET-MAD, first guess at the structure, which DFT may not use (7 atoms): 8 s on 4 vCPUs (AMD EPYC).", "r²SCAN+rVV10 single point, 4 runs (7 atoms): from 6 s (100 k-points, light settings) to 24 s (392 k-points) on 4 vCPUs (Intel Xeon), summing to 58 s.", "r²SCAN+rVV10 relaxation (7 atoms, 98 k-points, 8 steps): 38 s on 4 vCPUs (Intel Xeon).", "r²SCAN+rVV10 relaxation (7 atoms, 256 k-points, 4 steps): 8 s on 16 vCPUs (Intel Xeon).", "r²SCAN+rVV10 single point with band energies, 2 runs (7 atoms, 128 k-points): 14 s (bands at 14 k-points) and 29 s (bands at 88 k-points) on 4 vCPUs (Intel Xeon).", "Together these used 12 vCPU-minutes."]}}